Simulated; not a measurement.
{"formula": "MnIrO6", "space_group": "C2", "property": "altermagnetism and spin splitting", "method": {"name": "r²SCAN+rVV10", "program": "dft", "known_error": "Its classing of a given order agreed with a second analysis for all 137 antiferromagnets in our tests, so it is as sure as the calculated order and structure."}, "notes": ["These values belong to the calculated collinear order, which may well not be the real one, and another order would have others.", "In the calculated order, spins are opposed in half of the Mn–Mn pairs at 4.81 Å and in all at 5.00 Å. The real crystal's pattern can be another.", "The values leave out spin–orbit coupling.", "The remaining notes are on the crystal's structure and ground state.", "The ground state's band edges weren't searched for again with spin–orbit coupling, so its gap with that may be too wide. The ground state's two gaps alone don't show whether spin–orbit coupling has inverted the bands.", "Without a U, the gap in r²SCAN+rVV10 of a compound with moments on an open d shell can be several times too narrow.", "With spin–orbit coupling a gap in r²SCAN+rVV10 is usually too narrow, unless the bands are inverted, so it needn't be nearer the real one than the gap without.", "r²SCAN+rVV10 can choose the wrong magnetic order, or give one to a crystal that really has none."], "caution": "The crystal's structure or ground state is in some doubt; see the notes after the results.", "structure": {"cell": {"a": 5.038, "b": 8.64, "c": 4.813, "beta": 111.25}, "sites": [["Mn", "2a", 0, 0, 0], ["Ir", "2a", 0, 0.6665, 0], ["O", "4c", 0.1816, 0.835, 0.2403], ["O", "4c", 0.233, 0.6425, 0.774], ["O", "4c", 0.2281, 0.0243, 0.7741]], "relaxed_in": "r²SCAN+rVV10", "starting_structure": "a calculated one from the Open Quantum Materials Database"}, "values": {"is_altermagnet": false, "largest_spin_moment_within_a_sphere_μB": 2.2}, "ground_state": {"method": "r²SCAN+rVV10", "program": "dft", "energy_above_hull_meV_per_atom": 345, "magnetic_order": "antiferromagnetic"}, "notes_on_the_results": {"notes": ["It isn't an altermagnet, since a translation takes one spin's atoms to the other's, which makes the two spins' bands the same at every k-point. None of the orders that were searched is one.", "The remaining notes are on the crystal's structure and ground state.", "Against the structure on which the magnetic orders were first compared, the lowest one's relaxation strains the crystal by up to 1.1% and shifts atoms by up to 0.09 Å."]}}